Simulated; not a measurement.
{"formula": "Sr2Si5N8", "space_group": "Pmn2_1", "property": "the gap in a hybrid made for molecules, with unscreened exchange at long range", "method": {"name": "a long-range corrected hybrid, starting from the crystal as relaxed in r²SCAN", "program": "dft", "settings": {"hybrid": "CAM-B3LYP"}, "run_in": "CAM-B3LYP", "as_run": ["The DFT code calculated the crystal as relaxed in r²SCAN, with no atom moved, in CAM-B3LYP, which has 19% exact exchange at short range and 65% at long range, with parameters fitted to molecules."], "in_general": "CAM-B3LYP (Yanai et al., 2004) and LC-ωPBE (Vydrov and Scuseria, 2006) lack a crystal's screening. Spin–orbit coupling and zero-point motion are left out. Allowing for those, in our tests CAM-B3LYP's gaps were 1 to 3 eV too wide in semiconductors and main-group oxides, and LC-ωPBE's 4 to 5, reaching 5 and 7 with partly filled d shells. CAM-B3LYP was within about 1 eV in alkali halides and alkaline-earth fluorides. The DFT code gives the levels and the moments. Our own scripts find the band edges, taking levels between the k-mesh's points from a like hybrid of shorter range."}, "notes": ["The DFT code calculated the crystal as relaxed in r²SCAN, with no atom moved, in CAM-B3LYP, which has 19% exact exchange at short range and 65% at long range, with parameters fitted to molecules."], "structure": {"cell": {"a": 5.707, "b": 6.834, "c": 9.331}, "sites": [["Sr", "2a", 0, 0.117, 0], ["Sr", "2a", 0, 0.1285, 0.3682], ["Si", "2a", 0, 0.5801, 0.9071], ["Si", "2a", 0, 0.5982, 0.4663], ["Si", "2a", 0, 0.9453, 0.6907], ["Si", "4b", 0.2482, 0.6672, 0.1854], ["N", "2a", 0, 0.414, 0.5951], ["N", "2a", 0, 0.5746, 0.0965], ["N", "2a", 0, 0.8093, 0.8462], ["N", "2a", 0, 0.8255, 0.5299], ["N", "4b", 0.2473, 0.0872, 0.6964], ["N", "4b", 0.2494, 0.5559, 0.3573]], "relaxed_in": "r²SCAN", "starting_structure": "a calculated one from the Materials Project"}, "values": {"band_gap_by_CAM-B3LYP_in_eV": 7.48}, "notes_on_the_results": {"notes": ["Band gap (CAM-B3LYP): 7.48 eV, indirect, from a point near k = (0, 0.2, 0) to Γ. At their nearest, the two edges' k-points lie 0.18 Å⁻¹ apart. The least direct gap is 7.54 eV, at Γ. r²SCAN's own gap is 3.73 eV, from a point near k = (0, 0.2, 0) to the zone-boundary point k = (0, 0.5, 0), and its least direct gap is 3.76 eV. Here k is in the reciprocal axes of the conventional cell."]}, "run_times": {"this_calculation": ["CAM-B3LYP single point (30 atoms, 18 k-points): 2.0 min on 16 vCPUs (AMD EPYC).", "The DFT code, double-range-separated hybrid single point with band energies (30 atoms, 18 k-points, bands at 8 k-points): 4.1 min on 16 vCPUs (AMD EPYC).", "Together these used 98 vCPU-minutes."]}}